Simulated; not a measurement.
{"formula": "YNbO2(TeO3)2", "space_group": "Cmce", "property": "dielectric response", "method": {"name": "r²SCAN perturbation theory, at 0 K", "program": "dft", "known_error": "In our tests against measurements, in r²SCAN, electronic permittivities under 5, in transition metals' compounds, were typically 10% off (4 crystals)."}, "notes": ["The indices and the reflectance, at normal incidence, hold well below the gap and above the vibrations, and the polarisability is by Clausius and Mossotti's relation. A single permittivity is a mean over directions, and the single index and the reflectance follow from the mean electronic permittivity. The principal indices are listed lowest first, and the birefringence is their spread.", "Tensors have x along a and y in the plane of a and b, and a Born tensor is that of the atom at its site's listed position, with a row for each direction of the field. An element's sites are numbered in the structure's order.", "The listed frequencies are harmonic, at Γ and transverse, with each degenerate set given once, and a negative one is imaginary. Stability away from Γ wasn't calculated.", "The values leave out spin–orbit coupling.", "The remaining notes are on the crystal's structure and ground state.", "The gap in r²SCAN is typically 20 to 30% too narrow, by our tests."], "structure": {"cell": {"a": 7.616, "b": 8.015, "c": 21.968}, "sites": [["Y", "8d", 0.2476, 0, 0], ["Nb", "8e", 0.25, 0.0043, 0.25], ["Te", "8f", 0, 0.1781, 0.1307], ["Te", "8f", 0, 0.1922, 0.3936], ["O", "8e", 0.25, 0.2793, 0.25], ["O", "8f", 0, 0.0153, 0.5645], ["O", "8f", 0, 0.0289, 0.2703], ["O", "8f", 0, 0.0707, 0.0555], ["O", "16g", 0.1858, 0.0403, 0.1605], ["O", "16g", 0.1902, 0.2424, 0.9432]], "relaxed_in": "r²SCAN", "starting_structure": "a calculated one from the Materials Project"}, "values": {"static_permittivity": null, "electronic_permittivity": 4.59, "ionic_permittivity": null, "refractive_index": 2.14, "principal_refractive_indices": [2.071, 2.076, 2.274], "birefringence": 0.202, "reflectance_below_the_gap": 0.132, "electronic_polarisability_Å3_per_formula_unit": 21.8, "static_permittivity_tensor": null, "electronic_permittivity_tensor": [[5.17, 0, 0], [0, 4.29, 0], [0, 0, 4.31]], "born_charges_e": [{"site": "Y", "mean": 4.16, "tensor": [[3.97, 0, 0], [0, 3.89, 0.09], [0, 0.14, 4.61]]}, {"site": "Nb", "mean": 7.39, "tensor": [[9.43, 0, 0.38], [0, 6.96, 0], [0.21, 0, 5.79]]}, {"site": "Te1", "mean": 4.02, "tensor": [[4.63, 0, 0], [0, 3.32, -0.09], [0, -0.87, 4.12]]}, {"site": "Te2", "mean": 3.51, "tensor": [[4.27, 0, 0], [0, 3.32, -0.13], [0, 0.04, 2.95]]}, {"site": "O1", "mean": -2.65, "tensor": [[-1.37, 0, -0.08], [0, -5.4, 0], [-0.08, 0, -1.17]]}, {"site": "O2", "mean": -2.02, "tensor": [[-1.83, 0, 0], [0, -2.41, 0.78], [0, -0.03, -1.83]]}, {"site": "O3", "mean": -3.32, "tensor": [[-7.0, 0, 0], [0, -1.28, -0.1], [0, -0.11, -1.66]]}, {"site": "O4", "mean": -2.16, "tensor": [[-2.0, 0, 0], [0, -1.47, -0.46], [0, -1.01, -3.0]]}, {"site": "O5", "mean": -2.38, "tensor": [[-2.68, 0.84, -1.04], [0.27, -1.51, 0.41], [-0.85, 0.91, -2.95]]}, {"site": "O6", "mean": -2.09, "tensor": [[-2.36, 0.25, -0.9], [0.4, -1.96, 0.54], [-0.35, 0.19, -1.95]]}], "infrared_active_frequencies_cm-1": [-72, 27, 39, 44, 48, 63, 81, 84, 122, 132, 132, 138, 145, 152, 169, 180, 187, 188, 195, 207, 214, 218, 222, 254, 255, 259, 278, 296, 299, 301, 343, 363, 373, 385, 396, 401, 407, 413, 424, 435, 457, 470, 484, 534, 595, 611, 612, 646, 674, 676, 718, 741, 770, 773, 788], "permittivity_that_each_adds": null, "other_optical_frequencies_cm-1": [-72, 30, 39, 39, 47, 56, 63, 93, 95, 95, 99, 99, 99, 123, 130, 143, 146, 147, 148, 163, 165, 166, 168, 169, 177, 188, 191, 192, 198, 212, 219, 228, 231, 232, 234, 236, 243, 246, 255, 259, 270, 271, 273, 274, 300, 301, 312, 350, 354, 369, 379, 380, 383, 386, 407, 410, 416, 417, 425, 444, 445, 451, 470, 489, 500, 501, 530, 595, 602, 602, 635, 636, 674, 677, 701, 701, 714, 714, 726, 737, 775, 781, 798, 798, 939, 939], "highest_polar_longitudinal_frequency_cm-1": 826}, "ground_state": {"method": "r²SCAN", "program": "dft", "energy_above_hull_meV_per_atom": 0, "magnetic_order": "none"}, "notes_on_the_results": {"notes": ["The static permittivity is too unsure to count as a result. A vibration at Γ is imaginary, at 72i cm⁻¹, so in r²SCAN the crystal would distort, unless zero-point motion or heat holds it. The ions' response holds only at a minimum. Moving the atoms along the vibration at 72i cm⁻¹ would lower the space group to Aea2. From the electrons and the real vibrations alone, the static permittivity would be 49.6 along a, 11.8 along b and 20.5 along c, with a mean of 27.3. That leaves out a polar vibration that came out imaginary or at zero, so a real crystal's value may be far higher for a field along that vibration's dipole.", "The lowest optical vibration's kinetic energy is 67% Nb and 30% O, and the highest one's 96% O.", "By site, the lowest vibration's kinetic energy is 67% Nb, 12% O5 and 10% O1.", "The structure's symmetry forbids piezoelectricity."]}, "run_times": {"this_property": ["r²SCAN DFPT Γ-point phonons, permittivity and Born charges with their ground state (48 atoms, 16 k-points, further k-points of its own for the field's response): 9 s on one H100 GPU."]}}